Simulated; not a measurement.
{"formula": "InGa7Sb8", "space_group": "F-43m", "property": "refractive index and optical absorption", "method": {"name": "r²SCAN with spin–orbit coupling, by independent particles, with the shift that would give HSE06's gap without the coupling, and without excitons, local fields or phonons", "program": "dft"}, "notes": ["Optical spectrum by independent particles, in the DFT code with r²SCAN and spin–orbit coupling, on the structure that r²SCAN+rVV10 relaxed, without excitons, local fields or phonons. Each transition is smeared by 0.1 eV, which limits how well an onset is placed.", "The remaining notes are on the crystal's structure and ground state.", "With spin–orbit coupling a gap in r²SCAN+rVV10 is usually too narrow, so it needn't be nearer the real one than the gap without."], "caution": "Some of these results are doubtful; see the notes after them.", "structure": {"cell": {"a": 12.317}, "sites": [["In", "4a", 0, 0, 0], ["Ga", "4b", 0.5, 0.5, 0.5], ["Ga", "24g", 0.0002, 0.25, 0.25], ["Sb", "16e", 0.375, 0.375, 0.375], ["Sb", "16e", 0.8707, 0.8707, 0.8707]], "relaxed_in": "r²SCAN+rVV10", "starting_structure": "an ordered model of a disordered alloy, made by putting other elements into a structure from the Materials Project or the Crystallography Open Database and relaxing it with the learned potential PET-OMat"}, "values": {"refractive_index_at_589_nm": null, "onset_of_direct_absorption_at_1_per_μm_eV": null}, "ground_state": {"method": "r²SCAN+rVV10", "program": "dft", "energy_above_hull_meV_per_atom": 10, "magnetic_order": "none"}, "notes_on_the_results": {"notes": ["Since the unshifted direct gap with the coupling is so narrow, none of the figures in these notes is given as a value.", "Every transition is moved up by 0.35 eV, which without the coupling would make the least direct gap 0.62 eV, as in HSE06. The coupling narrows r²SCAN's least direct gap by 0.22 eV, to 0.05 eV, which the shift makes 0.40 eV. It narrows r²SCAN's band gap by 0.22 eV, and the same change turns the 0.62 eV in HSE06 into 0.40 eV.", "Averaged over polarisations, absorption reaches 1 per μm (10⁴ cm⁻¹) at 0.40 eV, which is at the band gap of 0.40 eV, and 10 per μm at 0.40 eV. At 589 nm (2.10 eV) it is 30 per μm.", "Up to 7 eV, the mean ε₂ has a peak of 26 at 4.2 eV.", "With the ions held, the mean permittivity is 26.06 in the static limit, for a long-wave index of 5.10. At 589 nm the refractive index is 4.45. That photon's energy lies above the direct gap, so the index there is the real part of a complex one, and can change fast with the wavelength. The index doesn't rise from 656 nm to 486, where it is 4.63 and 3.93, so it has no Abbe number.", "Sunlight (AM1.5G) offers 67.0 mA/cm² above the band gap of 0.40 eV, of which a film 500 nm thick on a mirror, with no reflection at its front, absorbs 64.1. With only the radiative loss of a perfect absorber with that gap, the film's efficiency would be 9.1%.", "Without the coupling, by the same functional and shift, absorption would reach 1 per μm at 0.62 eV, which is at its band gap of 0.62 eV; at 589 nm the absorption would be 21 per μm and the index 4.96; the film's efficiency would be 17.6%.", "The shift exceeds the unshifted direct gap with the coupling, so the strength of the absorption near the edge is uncertain. With the coupling the unshifted direct gap is under 0.15 eV. In this sum one k-point at so narrow a gap stands for its whole cell of the mesh, or is missed, so the absorption near the edge and the permittivity can be out several times over.", "The remaining notes are on the crystal's structure and ground state.", "In r²SCAN+rVV10, a gap as narrow as this crystal's is often half the real one, or less."], "on_the_method": {"known_error": "Our tests don't cover a spectrum that fails its checks."}}, "run_times": {"this_property": ["r²SCAN single point, 2 runs (16 atoms): 11 s (3×3×3 k-mesh) and 11 s (5×5×5 k-mesh) on 4 vCPUs (AMD EPYC).", "r²SCAN single point with band energies, 3 runs (16 atoms, 4×4×4 k-mesh): from 8 s (bands at 2 k-points) to 17 s (bands at 20 k-points) on 4 vCPUs (AMD EPYC), summing to 35 s.", "HSE06 single point (16 atoms, 3×3×3 k-mesh): 22 s on 16 vCPUs (AMD EPYC).", "HSE06 single point with band energies (16 atoms, 3×3×3 k-mesh, bands at 2 k-points): 44 s on 16 vCPUs (AMD EPYC).", "r²SCAN+SOC single point with band energies (16 atoms, 3×3×3 k-mesh, with a search for the band edges over many further k-points): 21 s on 16 vCPUs (AMD EPYC).", "r²SCAN+SOC ground state and band symmetries (16 atoms, 4×4×4 k-mesh): 85 s on 16 vCPUs (AMD EPYC).", "r²SCAN+SOC single point with independent-particle optics (16 atoms, 4×4×4 k-mesh, 16×16×16 k-mesh for the optics, 166 empty bands): 40 min on 32 vCPUs (AMD EPYC).", "r²SCAN single point with independent-particle optics (16 atoms, 4×4×4 k-mesh, 16×16×16 k-mesh for the optics, 83 empty bands): 4.4 min on 16 vCPUs (AMD EPYC).", "r²SCAN single point with independent-particle optics (16 atoms, 4×4×4 k-mesh, 83 empty bands): 10 min on 4 vCPUs (AMD EPYC).", "Together these used 24 vCPU-hours."]}}